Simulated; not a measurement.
{"formula": "Sn4Sb2P", "space_group": "R-3m", "property": "orbital make-up of the electronic states", "method": {"name": "r²SCAN+rVV10, with Löwdin's projections of the states", "program": "our DFT code", "known_error": "In our tests on 61 crystals, our DFT code and VASP agreed within 0.05 eV on a centre and 1 point on a share nine times in ten, but another choice of orbitals often changes a share by 10 to 60% of itself, and typically moves a centre by 0.1 eV, or by 0.3 for an early metal's d and 0.7 for a metal's p."}, "notes": ["Our DFT code projects the states on free atoms' orbitals, made orthogonal by Löwdin's method, and our own script averages over energy, so counts and shares are approximate.", "A shell's centre is the mean energy of the middle 80% of its filled states, over all its element's atoms, and its marks are the means around their 10% and 90% points. Its count includes its share of the bonds, so a formally empty shell has one too.", "Energies are from the Fermi level, and states are counted down to −17 eV. A shell may have gaps between its marks, so its centre is a mean and needn't be a level. Weight in a distant band can pull a mark far out, and the centre too.", "Densities of states are of both spins, and are converged to about 5%, except beside narrow peaks and in dips. Those at the Fermi level are averaged over about 0.1 eV, so beside a steep edge they take in its tail.", "The rest of the states lies in shells that aren't named, such as most elements' outer s, or in no orbital, as between the atoms.", "These states are calculated without spin–orbit coupling, which would split Sb 5p and Sn 5p."], "structure": {"cell": {"a": 4.212, "c": 36.912}, "sites": [["Sn", "6c", 0, 0, 0.1377], ["Sn", "6c", 0, 0, 0.2941], ["Sb", "6c", 0, 0, 0.4277], ["P", "3a", 0, 0, 0]], "relaxed_in": "r²SCAN+rVV10", "starting_structure": "a calculated one, made by putting other elements into a structure from the Materials Project or the Crystallography Open Database and relaxing it with the learned potential PET-OMat"}, "values": {"filled_shells": {"Sn 5s": {"electrons_per_atom": 1.6, "centre_eV": -6.65, "lower_mark_eV": -10.5, "upper_mark_eV": -1.6}, "Sn 5p": {"electrons_per_atom": 2.2, "centre_eV": -3.61, "lower_mark_eV": null, "upper_mark_eV": -0.8}, "Sb 5s": {"electrons_per_atom": 1.6, "centre_eV": -9.21, "lower_mark_eV": -11.2, "upper_mark_eV": -4.4}, "Sb 5p": {"electrons_per_atom": 3.4, "centre_eV": -2.92, "lower_mark_eV": -7.3, "upper_mark_eV": -0.7}, "P 3p": {"electrons_per_atom": 3.7, "centre_eV": -3.37, "lower_mark_eV": -7.4, "upper_mark_eV": -0.9}}, "states_at_the_fermi_level_per_eV_per_atom": 0.3, "mean_states_per_eV_per_atom_in_ranges_from_the_fermi_level": {"−1.5 to 0 eV": 0.5, "−0.3 to 0 eV": 0.37, "0 to 0.3 eV": 0.24, "0 to 1.5 eV": 0.38}, "shares_at_the_fermi_level_percent": {"Sn 5p": 32, "Sb 5p": 30, "Sn 5s": 18, "P 3p": 13, "Sb 5s": 2, "the rest": 5}, "states_at_the_fermi_level_per_eV_per_atom_of_its_element": {"Sn 5s": 0.097, "Sn 5p": 0.17, "Sb 5s": 0.019, "Sb 5p": 0.31, "P 3p": 0.27}}, "ground_state": {"method": "r²SCAN+rVV10", "program": "our DFT code", "energy_above_hull_meV_per_atom": 24, "magnetic_order": "none"}, "notes_on_the_results": {"notes": ["Part of Sn 5p lies far down, among the s bands, which pull its lower mark down to −9.9 eV, so that isn't given as a value.", "Within 1.5 eV of the Fermi level the density of states, per eV and atom and averaged over about 0.1 eV, is highest (0.65) at +1.30 eV. Within 1.5 eV of the Fermi level it is lowest (0.21) at +0.30 eV."]}, "run_times": {"this_property": ["Our DFT code, r²SCAN+rVV10 single point with density of states (7 atoms, 10×10×10 k-mesh, 18×18×18 k-mesh for the density of states): 35 s on 16 vCPUs (AMD EPYC)."]}}